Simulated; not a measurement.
{"formula": "Ag2InCl5", "space_group": "Cm", "property": "effective masses", "method": {"name": "r²SCAN+rVV10 without spin–orbit coupling or phonons, as the bare bands' conductivity masses, averaged over each edge's carriers at 300 K", "program": "The DFT code and BoltzTraP2 26.3.1", "known_error": "In our tests against HSE06 with spin–orbit coupling, r²SCAN's mean masses were 8% off for the electrons of 12 semiconductors and 13% off for the holes of nine, which were mostly too light."}, "notes": ["A carrier's mass is the harmonic mean over directions.", "The distance to the next band is the least at one k-point, among the states within 0.1 eV of the edge.", "Spin–orbit coupling on its heavy atoms can change the masses markedly.", "The remaining notes are on the crystal's structure and ground state.", "r²SCAN+rVV10 puts Cu's and Ag's filled d levels too high, so such a compound's gap is typically 1 to 2 eV too narrow, and can close."], "caution": "The crystal's structure or ground state is in some doubt; see the notes after the results.", "values": {"electron_mass_mₑ": 0.45, "electron_masses_by_direction_mₑ": {"at 6° from the normal to the bc plane": 0.42, "across that direction": 0.46}, "electron_density_of_states_mass_mₑ": 0.44, "effective_density_of_conduction_states_at_300_K_per_cm3": 7.2e+18, "conduction_bottom_at": "Γ", "distance_to_the_next_conduction_band_eV": 1.04, "hole_mass_mₑ": 2.3, "hole_masses_by_direction_mₑ": {"at 4° from a": 1.2, "along b": 2.4, "at 4° from the normal to the ab plane": 19}, "hole_density_of_states_mass_mₑ": 3.1, "effective_density_of_valence_states_at_300_K_per_cm3": 1.4e+20, "valence_top_at": "Γ", "distance_to_the_next_valence_band_eV": 0.78}, "structure": {"cell": {"a": 10.445, "b": 8.67, "c": 5.688, "beta": 127.05}, "sites": [["Ag", "4b", 0, 0.2206, 0], ["In", "2a", 0.1985, 0, 0.7912], ["Cl", "2a", 0.2065, 0, 0.362], ["Cl", "2a", 0.4952, 0, 1.1638], ["Cl", "2a", 0.9115, 0, 0.5747], ["Cl", "4b", 0.2028, 0.2828, 0.8509]], "relaxed_in": "r²SCAN+rVV10", "starting_structure": "a calculated one from the Alexandria database"}, "ground_state": {"method": "r²SCAN+rVV10", "program": "dft", "energy_above_hull_meV_per_atom": 85, "magnetic_order": "none"}, "notes_on_the_results": {"notes": ["The remaining notes are on the crystal's structure and ground state.", "The crystal's relaxation moved far from the starting structure."]}, "run_times": {"this_property": ["r²SCAN+rVV10 single point with band energies, 5 runs (8 atoms, 45 k-points): from 4 s (bands at 84 k-points) to 19 s (bands at 320 k-points) on 16 vCPUs, summing to 52 s.", "BoltzTraP2, band interpolation and Boltzmann transport (8 atoms, 2 bands, 433 irreducible k-points): 6 s on 4 vCPUs (AMD EPYC).", "Together these used 14 vCPU-minutes."]}}